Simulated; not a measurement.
{"step": "Mo(NH2)F4* → Mo(NH)F4* + H*", "face": "β-Mo₂N(001)", "about": "Part of a network of reactions for the thermal atomic layer deposition of Mo2N on itself. The slab was cut from the crystal at rev-vdW-DF2's lattice (a = 4.244, c = 7.987 Å), and is 10.3 Å thick, with its lowest 67% of atoms held and Mo and N outermost. In rev-vdW-DF2 it had the lowest surface energy of 12 endings with the film's own formula, of 8 low-index faces that aren't polar, each in its smallest cell. In rev-vdW-DF2's tests of this slab with Cl, CO and an adatom, a finer k-mesh than the energies' moved an energy of adsorption by up to 0.03 eV (1.3%), a wider cell (where the site was the same) by 0.01 eV (0.4%), and more held layers by 0.01 eV (0.6%), where the percentages are of those energies' mean size. In rev-vdW-DF2 3.5% of the bulk crystal's phonon modes are imaginary, down to 125i cm⁻¹, so it may distort, though this slab didn't. By that functional's static energies this ending would take up more N wherever the film is stable, so a lone fragment here binds to a face that would probably be partly covered. Vibrations are taken on a rigid slab, so by the reduced mass the stretch of a bond to one of its N, other than H's, can be a quarter or more too low. The film is taken to be this form of the crystal, though it may grow in another, or be amorphous.", "method": "Plane-wave PAW DFT in our DFT code. rev-vdW-DF2 made the structures and vibrations, from starts that learned potentials proposed, and r²SCAN+rVV10, optB88-vdW and RPBE are single points on those structures. optB88-vdW is close kin to rev-vdW-DF2, so their agreement shows little, and RPBE has no dispersion, so it binds large fragments too weakly. A star marks what is adsorbed. Each fragment is alone in its cell on a clean face, where a film that grows is crowded and rough. Energies are electronic, with no zero-point energy unless they say so. The slab is Mo72N36, with its lowest 72 atoms held, in a cell of 1.08 nm² by 27.5 Å, with a dipole correction. Its k-mesh is 2×2 shifted for structures and 3×3 shifted for energies, which are extrapolated from a Gaussian smearing of 0.2 eV. Each energy had a search for lower electronic states. rev-vdW-DF2's also tested for a magnet, and the other methods have spin only where it found one. Wavenumbers are with the slab held still, so by the reduced mass the stretch of a bond to one of its atoms is too low, by up to about half where that atom is much the lighter. Reactants and products are each at their lowest found, and apart, from runs that aren't among those timed here. Atoms count as bonded within 1.22 times the sum of their covalent radii plus 0.1 Å, and hollows of different stacking aren't told apart.", "search": "The learned potential PET-MAD began 18 scans and 40 guesses with the bonds half made, and refined the lowest, which it also tried at 24 other places. Another learned potential climbed from 32 copies of the lowest tops. DFT tried 2 of the lowest paths, and a lower one may exist. Moves between sites and conformers are taken to be faster than the step. One calculator jumped between all these structures, which is the likely cause of any warning on its trajectory's energy.", "known_errors": ["Against 15 barriers of small molecules on Ru, Rh, Ir and NiAl, derived from measurements (three are those of functionals that match molecular beams, one of them RPBE), the mean absolute error was 0.41 eV (46% of the mean size) in rev-vdW-DF2, 0.50 (55%) in r²SCAN+rVV10, 0.35 (39%) in optB88-vdW and 0.16 (18%) in RPBE. On average rev-vdW-DF2 put the 7 from the gas 0.56 eV (77%) too low, the 5 splittings on the surface 0.29 eV (31%) too low and the 3 recombinations 0.28 eV (22%) too high. In rev-vdW-DF2, 29 differences between them of over 0.2 eV (0.87 on average) were 58% off, and 86% had the right sign. So rev-vdW-DF2 missed our pass mark (0.2 eV and 25%, with differences under 50% off and 85% right in sign). RPBE met it. Trends between faces are barely tested. No measured case had a halogen, a precursor or a large ligand, or was on Mo or a silicide.", "In all 26 whole reactions that were checked against tabulated enthalpies (of metal halides, carbonyls and RuO₄), all four methods put the way from the gaseous precursor to the film too far uphill, by a mean 1.6 to 1.9 eV a molecule (47% to 57% of the mean size). Their spread doesn't show this error, and how it's shared among the steps is unknown.", "A random 162 steps were searched again on PET-MAD alone, about three times as hard and from another seed. In rev-vdW-DF2 its top was over 0.1 eV lower (about 14% of a typical barrier) in 24, and that much higher in 11. Only 10 of the lower ones were converged saddles that lead to the products, and those were at most 0.5 eV lower.", "As a test of the program alone, VASP made r²SCAN+rVV10 single points on the same structures for 1099 steps of smaller fragments without spin. Its barriers differed from our DFT code's by a mean 0.004 eV (0.6% of their mean size), and by at most 0.03."], "outcome": "The top is a saddle that was converged on DFT's forces, with a negative curvature along its mode. DFT relaxations from its two sides gave the structures before and after it. Those could stop at 0.05 eV/Å, so either may be a shelf and no true minimum.", "top_above_the_reactants_eV": {"rev-vdW-DF2": 1.23, "r²SCAN+rVV10": 1.59, "optB88-vdW": 1.3, "RPBE": 1.35, "range": "0.36 eV, 26% of their mean size (0.36 eV without RPBE)"}, "reaction_energy_eV": {"rev-vdW-DF2": -0.05, "r²SCAN+rVV10": 0.27, "optB88-vdW": 0.03, "RPBE": 0.08, "range": "0.32 eV, 298% of their mean size (0.32 eV without RPBE)", "signs": "differ"}, "rates": {"about": "By transition-state theory, at kT/h over the highest in free energy of the top and the two sides, with no tunnelling, diffusion or count of equivalent paths. Where two fragments meet, a constant is per site, and is to be multiplied by both coverages. The adsorbate's atoms vibrate harmonically on a rigid slab, with imaginary modes and those under 50 cm⁻¹ raised to that, which understates the entropy of what is loosely bound.", "°C": [200, 300, 400], "forward": {"rev-vdW-DF2_zero_point_change_to_the_top_eV": -0.2, "rev-vdW-DF2_prefactor_over_the_top_at_300_°C_per_s": "8.8e+12", "log10_rate_constant_per_s": {"rev-vdW-DF2": [1.8, 3.8, 5.2], "r²SCAN+rVV10": [-2.0, 0.7, 2.5], "optB88-vdW": [1.1, 3.2, 4.7], "RPBE": [0.6, 2.8, 4.3], "range": [3.8, 3.1, 2.7], "range_without_RPBE": [3.8, 3.1, 2.7]}}, "backward": {"rev-vdW-DF2_zero_point_change_to_the_top_eV": 0.01, "rev-vdW-DF2_prefactor_over_the_top_at_300_°C_per_s": "9.0e+12", "log10_rate_constant_per_s": {"rev-vdW-DF2": [-0.8, 1.6, 3.3], "r²SCAN+rVV10": [-1.3, 1.2, 3.0], "optB88-vdW": [-0.8, 1.7, 3.4], "RPBE": [-0.7, 1.7, 3.4], "range": [0.6, 0.5, 0.4], "range_without_RPBE": [0.5, 0.5, 0.4]}}}, "in_rev-vdW-DF2": {"apart": {"Mo(NH2)F4*": "Mo to 4 Mo; F to 1 Mo (×3); N to 1 Mo", "Mo(NH)F4*": "Mo to 4 Mo; F to 1 Mo (×3); N to 1 Mo", "H*": "H to 4 Mo"}, "along_the_path": {"before": {"eV_against_the_top_on_the_structures_mesh": -1.14, "parting_N6–H8_Å": 1.03, "bonded": "Mo to 4 Mo; F to 1 Mo (×3); N to 1 Mo"}, "top": {"eV_against_the_top_on_the_structures_mesh": 0.0, "parting_N6–H8_Å": 1.37, "bonded": "Mo to 4 Mo; F to 1 Mo (×3); N to 1 Mo; H to 1 Mo"}, "after": {"eV_against_the_top_on_the_structures_mesh": -1.26, "parting_N6–H8_Å": 2.9, "bonded": "Mo to 4 Mo; F to 1 Mo (×3); N to 1 Mo; H to 4 Mo"}}, "at_the_top": {"bonds_to_the_slab_Å": {"Mo1–Mo(s)": [2.79, 2.81, 2.85, 2.96], "F2–Mo(s)": [2.08], "F3–Mo(s)": [2.08], "F5–Mo(s)": [2.09], "N6–Mo(s)": [2.1], "H8–Mo(s)": [1.88]}, "own_bonds_Å": {"Mo1–F2": 2.05, "Mo1–F3": 2.1, "Mo1–F4": 1.93, "Mo1–F5": 2.03, "Mo1–N6": 1.91, "N6–H7": 1.03}, "bader_charge_e": -1.44, "bader_charges_e": {"Mo1": 1.82, "F2": -0.67, "F3": -0.67, "F4": -0.62, "F5": -0.66, "N6": -1.07, "H7": 0.4, "H8": 0.02}, "work_function_eV": {"clean": 4.15, "with_it": 5.15}, "d_band_centre_of_the_bonded_atoms_when_clean_eV": -0.3, "largest_move_of_a_slab_atom_Å": 0.19, "wavenumbers_cm-1": "1267i 89 98 157 164 181 184 209 223 259 325 358 371 411 440 459 479 576 596 633 700 1010 1460 3377", "structure_Å": "Mo1 0.00 0.00 1.72; F2 -1.54 1.34 1.88; F3 -1.53 -1.43 1.82; F4 -0.05 -0.04 3.65; F5 1.32 -1.54 1.87; N6 1.32 1.38 1.84; H7 1.45 1.98 2.66; H8 2.50 1.71 1.23; Mo(s) -1.60 -1.51 -0.26; Mo(s) 1.37 1.47 -0.25; Mo(s) -1.57 1.40 -0.21; Mo(s) 1.30 -1.53 -0.22"}}, "doubts": ["Some of these results are doubtful; see the notes after them."], "notes_on_the_results": {"doubts": ["Mo(NH2)F4* has a moment in r²SCAN+rVV10 that differs from rev-vdW-DF2's by over 2 μB, so that energy may include the slab's own magnetism."]}, "run_times": ["a search for a fragment's poses with the learned potential PET-MAD (116 atoms): 956 s on 16 vCPUs (Intel Xeon).", "a search for a step's saddles with the learned potential PET-MAD (116 atoms): 1,462 s on 16 vCPUs (Intel Xeon).", "rev-vdW-DF2 search for a saddle and its ends in our DFT code, with the learned potential PET-MAD choosing the steps (116 atoms): 1,233 s on 16 vCPUs (AMD EPYC).", "rev-vdW-DF2 relaxation of a slab in our DFT code (108 atoms): 56 s on 16 vCPUs (AMD EPYC).", "rev-vdW-DF2 single point on a slab in our DFT code, with a search for lower electronic states, 3 runs (108 to 116 atoms): 31 to 1,487 s each on 16 vCPUs (AMD EPYC, Intel Xeon).", "r²SCAN+rVV10 single point on a slab in our DFT code, with a search for lower electronic states, 2 runs (108 to 116 atoms): 227 to 491 s each on 16 vCPUs (AMD EPYC, Intel Xeon).", "optB88-vdW single point on a slab in our DFT code, with a search for lower electronic states, 2 runs (108 to 116 atoms): 95 to 368 s each on 16 vCPUs (Intel Xeon).", "RPBE single point on a slab in our DFT code, with a search for lower electronic states, 2 runs (108 to 116 atoms): 122 to 212 s each on 16 vCPUs (Intel Xeon).", "searches for saddles and their ends with a learned potential, and not DFT (116 atoms): 15 s on one shared H100.", "rev-vdW-DF2 force constants of an adsorbate by finite differences in our DFT code, 2 runs (116 atoms): 529 to 606 s each on 16 vCPUs (AMD EPYC)."]}